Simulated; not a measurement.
{"formula": "Na2In2SiS6", "space_group": "Cc", "property": "Pockels effect", "method": {"name": "r²SCAN perturbation theory for χ⁽²⁾, the Raman tensors, the Born charges and the vibrations at Γ, in a clamped cell at 0 K and at low optical frequency", "program": "The DFT code, with our own scripts for combining those by Veithen, Gonze and Ghosez's formula", "known_error": "In our tests on ten bulk crystals with gaps over 1.5 eV in r²SCAN, a main entry was typically 16% from the measured one and 0.6 to 1.3 times it, but three or four times off against films of AlN and GaN, and other entries were rougher."}, "notes": ["r is in Voigt's notation, with x along a, y along b and z normal to both. Symmetry gives the entries that aren't listed, and all change sign in the inverted crystal.", "Each largest value is over all polarisations of the light and directions of the field. The field's sense, which isn't given, is the one that makes r positive, and its parts' signs follow that.", "A field E changes the refractive index n by −n³rE/2.", "The electrons' and the ions' parts are given for the six largest entries only.", "The remaining notes are on the crystal's structure and ground state.", "The gap in r²SCAN is typically 20 to 30% too narrow, by our tests."], "values": {"largest_r_pm_per_V": 1.96, "largest_n3r_pm_per_V": 16.8, "largest_n3r_over_the_permittivity_along_the_field_pm_per_V": 2.13, "of_the_largest_r": {"light_polarised": "at θ = 70° from z and φ = 0° from x", "field": "at θ = 86° from z and φ = 180° from x", "electrons_part_pm_per_V": 1.07, "ions_part_pm_per_V": 0.89, "clamped_permittivity_along_the_field": 8.43, "vibrations_that_give_most": [{"frequency_cm-1": 64, "part_pm_per_V": 0.58, "kinetic_energy": "39% on S, 32% on In and 27% on Na"}]}, "of_the_largest_n3r_over_the_permittivity": {"light_polarised": "at θ = 86° from z and φ = 0° from x", "field": "at θ = 63° from z and φ = 0° from x", "refractive_index": 2.063, "r_pm_per_V": 1.85, "electrons_part_pm_per_V": 1.01, "ions_part_pm_per_V": 0.84, "clamped_permittivity_along_the_field": 7.61, "vibrations_that_give_most": [{"frequency_cm-1": 64, "part_pm_per_V": 0.5, "kinetic_energy": "39% on S, 32% on In and 27% on Na"}, {"frequency_cm-1": 125, "part_pm_per_V": 0.4, "kinetic_energy": "39% on S, 36% on Na and 16% on In"}]}, "r_pm_per_V": {"r11": -1.65, "r53": 1.15, "r31": 1.03, "r51": -0.96, "r23": -0.95, "r33": 0.88, "r42": -0.79, "r13": -0.78, "r62": -0.08, "r21": 0.03}, "electrons_parts_pm_per_V": {"r11": -0.96, "r53": 0.92, "r31": 0.83, "r51": -0.45, "r23": -0.53, "r33": 1.22}, "ions_parts_pm_per_V": {"r11": -0.69, "r53": 0.23, "r31": 0.2, "r51": -0.51, "r23": -0.41, "r33": -0.34}, "refractive_indices_for_light_polarised": {"along b": 1.95, "at θ = 53° from z and φ = 0° from x": 2.037, "at θ = 37° from z and φ = 180° from x": 2.128}}, "structure": {"cell": {"a": 12.023, "b": 7.901, "c": 12.318, "beta": 108.26}, "sites": [["Na", "4a", 0, 0.0718, 0], ["Na", "4a", 0.2199, 0.2915, 0.6811], ["In", "4a", 0.0433, 0.4116, 0.3175], ["In", "4a", 0.3606, 0.0524, 0.0157], ["Si", "4a", 0.2978, 0.2176, 0.2592], ["S", "4a", 0.0235, 0.279, 0.4901], ["S", "4a", 0.2235, 0.0071, 0.3188], ["S", "4a", 0.2243, 0.2354, 0.079], ["S", "4a", 0.256, 0.4432, 0.3359], ["S", "4a", 0.421, 0.2045, 0.6333], ["S", "4a", 0.4841, 0.2181, 0.3083]], "relaxed_in": "r²SCAN", "starting_structure": "a measured one from the Crystallography Open Database"}, "ground_state": {"method": "r²SCAN", "program": "dft", "energy_above_hull_meV_per_atom": 0, "magnetic_order": "none"}, "notes_on_the_results": {"notes": ["The electrons' response keeps r²SCAN's own gap, which is about 2.9 eV on its k-mesh, though a mesh can miss the band edges. The cell is clamped, as above its acoustic resonances, so the part that a piezoelectric strain adds is left out.", "The product n³r is largest for about the same light and field as r."]}, "run_times": {"this_property": ["r²SCAN DFPT Raman tensors and χ⁽²⁾ with their ground state (22 atoms, 32 k-points, further k-points of its own for the field's response): 6.0 min on 16 vCPUs (Intel Xeon).", "r²SCAN DFPT Γ-point phonons, permittivity and Born charges with their ground state (22 atoms, 30 k-points, further k-points of its own for the field's response): 7 s on one H100 GPU.", "Together these used 97 vCPU-minutes and 7 s of an H100."]}}